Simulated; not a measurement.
{"formula": "Zn2NiWO6", "space_group": "P2_1/c", "property": "magnetic ground state among collinear orders", "method": {"name": "r²SCAN+U (U = 2.4 eV on Ni and 3 eV on W)", "program": "dft", "known_error": "On oxides and halides with a U in our tests, it told rightly whether a magnet has a net moment or is an antiferromagnet in 158 of 184, missed measured ordered moments by 0.3 μB on average, and gave an order to 10 of 11 that really have none. Its competing phases and elements may have used any of our builds. Put on one zero, their energies agreed within 0.13 meV per atom in nine of ten, but about one magnetic run in fifty ended in another state."}, "notes": ["The moments are spins alone, and a site's is that within a sphere whose radius is about 0.4 of its atom's shortest bond.", "A label such as O3 counts that element's sites, in the structure's order.", "The values with spin–orbit coupling rest on a further run, with no atom moved and the spins started along c. All the others leave it out.", "In our tests on oxides of divalent Mn or Ni, the gap in r²SCAN with a U was mostly too narrow, by up to 1.8 eV."], "caution": "Some of these results are doubtful; see the notes after them.", "values": {"magnetic_order": "antiferromagnetic", "kind_of_order_is_decided_in_this_method": true, "net_moment_μB_per_formula_unit": 0.0, "site_moments_μB": {"Ni": [1.69, -1.69], "O3": [0.03, -0.03]}, "with_spin_orbit": {"sizes_of_spin_moments_μB": {"Ni": 1.69}}, "without_it_on_the_same_k_points": {"sizes_of_spin_moments_μB": {"Ni": 1.69}}, "list_of_orders": [{"order": "the ground state's order (spins opposed in all of the Ni–Ni pairs at 5.16 Å, none at 5.19 Å and none at 5.26 Å)", "energy_meV_per_magnetic_atom": -7.1}, {"order": "spins opposed in all of the Ni–Ni pairs at 5.16 Å, none at 5.19 Å and all at 5.26 Å", "energy_meV_per_magnetic_atom": -6.9}, {"order": "spins opposed in all of the Ni–Ni pairs at 5.16 Å, none at 5.19 Å and half at 5.26 Å", "energy_meV_per_magnetic_atom": -5.9}, {"order": "spins opposed in none of the Ni–Ni pairs at 5.16 Å, all at 5.19 Å and half at 5.26 Å", "energy_meV_per_magnetic_atom": -5.0}, {"order": "parallel spins", "energy_meV_per_magnetic_atom": 0}]}, "structure": {"cell": {"a": 5.164, "b": 5.19, "c": 9.149, "beta": 123.45}, "sites": [["Zn", "4e", 0.2331, 0.0324, 0.7426], ["Ni", "2a", 0, 0, 0], ["W", "2d", 0.5, 0, 0.5], ["O", "4e", 0.1456, 0.0846, 0.2624], ["O", "4e", 0.236, 0.6687, 0.0545], ["O", "4e", 0.4218, 0.1869, 0.0777]], "relaxed_in": "r²SCAN+U (U = 2.4 eV on Ni and 3 eV on W)", "starting_structure": "a calculated one from the Materials Project"}, "ground_state": {"method": "r²SCAN+U", "program": "dft", "energy_above_hull_meV_per_atom": 87}, "notes_on_the_results": {"notes": ["By their coarse meshes of k-points, the list's energies can be several meV off.", "Spins are opposed in all of the Ni–Ni pairs at 5.16 Å and in none at 5.19 Å. The spins form alternating (100) layers, 4.3 Å apart.", "This is the lowest state found from nine collinear starts. The list's distances and energies, per Ni, are from rougher runs with fewer k-points, on the structure relaxed from parallel spins. With the full k-points, and relaxed only where that promised a gain, this state lies 7.1 meV per Ni below parallel spins. Relaxing this order promised next to no gain, so its structure is the one to which the parallel start relaxed. The list leaves out further states, from −2.5 up."]}}